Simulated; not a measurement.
{"formula": "Sc3RhC4", "space_group": "Immm", "property": "Bader charges", "method": {"name": "r²SCAN, with Bader's analysis of the density", "program": "our DFT code", "known_error": "In our tests on over 100 crystals, our DFT code's and VASP's mean charges of an element differed by 0.01 e in the median, and by about 0.3 e at most, in perchlorates, where our DFT code's match a calculation with all the electrons."}, "notes": ["A Bader charge is not an oxidation state: in a salt it's usually smaller, and in an alloy it also counts how the atoms share the space.", "Our own script averages the atoms' charges, and gives any maximum of the density on a bond between two like atoms of a non-metal or metalloid to those atoms.", "Electrons between the atoms, as in an electride, count as an atom's unless the density has a maximum there.", "The remaining notes are on the crystal's structure and ground state.", "A measured crystal that otherwise matches it is reported with a distortion to a lower symmetry, which the calculated one lacks."], "structure": {"cell": {"a": 3.393, "b": 4.473, "c": 12.209}, "sites": [["Sc", "2a", 0, 0, 0], ["Sc", "4j", 0.5, 0, 0.3108], ["Rh", "2c", 0.5, 0.5, 0], ["C", "8l", 0, 0.3394, 0.3713]], "relaxed_in": "r²SCAN", "starting_structure": "a calculated one from the Materials Project"}, "values": {"mean_charges_e": {"Sc": 1.69, "Rh": -0.23, "C": -1.21}, "mean_basin_volumes_Å3": {"Sc": 9.5, "Rh": 16.1, "C": 12.0}}, "ground_state": {"method": "r²SCAN", "program": "our DFT code", "energy_above_hull_meV_per_atom": 0, "magnetic_order": "none"}, "run_times": {"this_property": ["Our DFT code, r²SCAN single point with Bader charges (8 atoms, 960 k-points): 9 s on 4 vCPUs (AMD EPYC)."]}}